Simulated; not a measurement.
{"formula": "YMg6Cu6", "space_group": "Immm", "property": "relaxed structure and formation energy", "method": {"name": "r²SCAN", "program": "dft", "known_error": "On alloys and other crystals with few anions or none in our tests, it missed measured formation enthalpies by 0.05 eV per atom and volumes by 1.5% on average. Its competing phases and elements may have used any of our builds. Put on one zero, their energies agreed within 0.13 meV per atom in nine of ten, but about one magnetic run in fifty ended in another state."}, "notes": ["A learned potential took the relaxation's first steps, and DFT finished it. No distortion of lower symmetry was looked for, except any that an order of spins or orbitals brings, so the crystal may be unstable against one.", "The hull is built from a list of measured and predicted phases of these elements, in the same method. Most of those were relaxed by a learned potential and then loosely by DFT, which in a few left the potential's cell as it was.", "In our tests the cohesive energies of 22 transition metals missed by 0.4 eV per atom on average, and a compound carries its elements' errors in proportion.", "The states at the Fermi level are averaged over about 0.1 eV.", "A label such as Mg1 counts that element's sites, in the structure's order.", "The formation energy is relative to hcp Y (ferromagnetic in r²SCAN, unlike the real metal; the moments lower that metal by about 40 meV per Y atom), hcp Mg and fcc Cu.", "Our list of phases has no other structure of this formula, so none was compared."], "values": {"formation_energy_eV_per_atom": -0.096, "energy_above_hull_meV_per_atom": 53, "cohesive_energy_eV_per_atom": 3.0, "band_gap_eV": 0.0, "states_at_fermi_level_per_eV_per_atom": 0.43, "unenhanced_sommerfeld_coefficient_mJ_per_K2_per_mol_of_atoms": 1.01, "density_g_per_cm3": 4.77, "volume_Å3_per_atom": 16.51, "magnetic_order": "none", "dimensions_of_bonding": 3, "is_polar": false, "nearest_neighbours_Å": {"Cu–Cu": 2.58, "Mg–Cu": 2.67, "Y–Mg": 3.07}, "neighbours": {"Y": "8 Mg (2 at 3.07, 4 at 3.11 and 2 at 3.19 Å) and 12 Cu (4 at 3.30 and 8 at 3.47 Å)", "Mg1": "6 Cu (4 at 2.75 and 2 at 2.77 Å), 7 Mg (1 at 2.93, 2 at 3.19 and 4 at 3.28 Å) and 1 Y at 3.07 Å", "Mg2": "6 Cu (4 at 2.76 and 2 at 2.85 Å), 7 Mg (1 at 2.80, 2 at 2.95 and 4 at 3.28 Å) and 1 Y at 3.19 Å", "Mg3": "6 Cu (4 at 2.67 and 2 at 2.70 Å), 4 Mg (2 at 2.95 and 2 at 3.19 Å) and 2 Y at 3.11 Å", "Cu1": "4 Cu at 2.64 Å, 6 Mg (2 at 2.70, 2 at 2.77 and 2 at 2.85 Å) and 2 Y at 3.30 Å [distorted icosahedron]", "Cu2": "4 Cu (2 at 2.58 and 2 at 2.64 Å), 6 Mg (2 at 2.67, 2 at 2.75 and 2 at 2.76 Å) and 2 Y at 3.47 Å [icosahedron]"}, "lowest_mixture_of_other_formulas": [{"formula": "Mg2Cu", "space_group": "Fddd", "share_of_atoms": 0.546, "formation_energy_eV_per_atom": -0.095, "structure_is_from": "the Materials Project"}, {"formula": "YMgCu4", "space_group": "F-43m", "share_of_atoms": 0.405, "formation_energy_eV_per_atom": -0.224, "structure_is_from": "the Materials Project"}, {"formula": "Y5Mg16Cu5", "space_group": "Cmcm", "share_of_atoms": 0.049, "formation_energy_eV_per_atom": -0.143, "structure_is_from": "the Materials Project"}], "energy_above_that_mixture_meV_per_atom": 53}, "structure": {"cell": {"a": 5.152, "b": 9.081, "c": 9.175}, "sites": [["Y", "2a", 0, 0, 0], ["Mg", "4g", 0, 0.3385, 0], ["Mg", "4i", 0, 0, 0.3473], ["Mg", "4j", 0.5, 0, 0.1908], ["Cu", "4h", 0, 0.2729, 0.5], ["Cu", "8k", 0.25, 0.25, 0.25]], "relaxed_in": "r²SCAN", "before_relaxation": {"source": "a calculated one from the Alexandria database", "space_group": "Immm", "cell": {"a": 5.247, "b": 9.119, "c": 9.207}, "sites": [["Y", "2a", 0, 0, 0], ["Mg", "4g", 0, 0.3377, 0], ["Mg", "4i", 0, 0, 0.3457], ["Mg", "4j", 0.5, 0, 0.1887], ["Cu", "4h", 0, 0.2704, 0.5], ["Cu", "8k", 0.25, 0.25, 0.25]]}}, "notes_on_the_results": {"notes": ["No lower state came from starting with parallel spins."]}, "run_times": {"relaxation_and_ground_state": ["The learned potential PET-MAD, first guess at the structure, which DFT may not use (13 atoms): 13 s on 4 vCPUs (AMD EPYC).", "r²SCAN single point, 4 runs (13 atoms): from 15 s (160 k-points, light settings) to 39 s (160 k-points, spin-polarised, light settings) on 4 vCPUs (Intel Xeon), summing to 1.9 min.", "r²SCAN single point (13 atoms, 500 k-points): 14 s on 16 vCPUs (Intel Xeon).", "r²SCAN relaxation, 2 runs (13 atoms, 4 steps): 13 s (500 k-points) and 16 s (160 k-points) on 16 vCPUs.", "r²SCAN single point with band energies (13 atoms, 256 k-points, bands at 228 k-points): 23 s on 16 vCPUs (Intel Xeon).", "Together these used 26 vCPU-minutes."]}}